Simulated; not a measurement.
{"property": "capture of carriers at a defect's level", "host": "Hf₀.₅Zr₀.₅O₂ in hafnia's polar orthorhombic form, with Hf and Zr in alternate (001) planes", "formula": "HfZrO4", "space_group": "Pc", "defect": "La on a site of Hf next to La on a site of Zr", "symbol": "La_Hf–La_Zr", "level": "(+1/0)", "series": ["Capture at the levels of La_Hf–La_Zr in Hf₀.₅Zr₀.₅O₂ in hafnia's polar orthorhombic form, with Hf and Zr in alternate (001) planes", "Capture at the (+1/0) level of La_Hf in Hf₀.₅Zr₀.₅O₂ in hafnia's polar orthorhombic form, with Hf and Zr in alternate (001) planes, alone and with a neighbouring defect", "Capture at the (+1/0) level of La_Zr in Hf₀.₅Zr₀.₅O₂ in hafnia's polar orthorhombic form, with Hf and Zr in alternate (001) planes, alone and with a neighbouring defect"], "method": "Every value is calculated by DFT, and not measured, in our plane-wave PAW DFT code. Each is under its method's name: the screened hybrid HSE06; DD-r²SCAN, which is r²SCAN with a share of 1/ε∞ = 0.205 of unscreened exact exchange; the middle-range hybrid HISS; or plain r²SCAN, whose gap is too narrow. The cell has 144 sites, on r²SCAN's lattice, with one mean-value k-point and smooth cutoffs centred on 510 eV (HSE06 and HISS) and 540 eV (DD-r²SCAN and r²SCAN). Each charge's start came from a search of many sites, shapes and spins in r²SCAN and HSE06, on an earlier build. HSE06 relaxed those starts. To find two states that a downhill path joins, one charge's structure is then given the other charge and relaxed. Each method relaxed both states at those spins, and followed each along the line through the minima, with closed shells kept unpolarised. Lower electronic states were searched for at both minima's structures, and not at the other points. The points take a looser SCF tolerance than the default, which moved a test's energy by under 0.2 meV. Where the carrier leaves its orbital on the defect, the difference of the two curves is extended as a straight line. Levels have Kumagai and Oba's correction (Phys. Rev. B 89, 195205), and count from that method's own band edges. The ions beyond the cell are added, as a second vibration that a point charge displaces, to the relaxation energies, Huang–Rhys factors, light, barriers and cross-sections. Cross-sections follow Alkauskas, Yan and Van de Walle (Phys. Rev. B 90, 075202), on each method's anharmonic curves. All take HSE06's electron–phonon coupling with the bands within 26 meV of the edge, uncorrected for the cell's charge, and a point charge's Sommerfeld factor at HSE06's harmonic mean mass. That analysis is by our own code. There is no spin–orbit coupling, dispersion term, vibrational entropy or narrowing of the gap by vibrations.", "lab_check": {"result": "This kind missed most of the marks that were set before it was compared with measurements. Only its levels passed. The figures are HSE06's, mostly for Si, Ge and GaN, and no gate oxide or silicon nitride was checked.", "levels": "Passed in HSE06 and DD-r²SCAN, and missed in the other two. 55 of 57 were found, and missed by 0.13 eV on average (10% of the gap), and by up to 0.67. DD-r²SCAN's missed by 0.13, HISS's by 0.18 and r²SCAN's by 0.28. Differences within a host missed by 0.14 eV, which is 90% of their mean size, though those over 0.2 eV had the right sign in 93% of pairs. The only three in oxides (Ga₂O₃ and ZnO) were all about 0.4 eV too shallow (34 to 71% of their depth). HSE06's gaps of GaN and AlN are 8% too narrow, and the other hybrids' 5 to 16% too wide. Oxides' gaps may be further off.", "relaxation_energies": "Missed. 20 were too large by 0.17 eV on average (53% of the measured mean), as an offset and not a factor, and the other hybrids' were larger still. In GaN about 0.07 eV of that comes from how the measured ones are defined. Changes within a host were good to 28%, and those over 0.1 eV had the right sign in 96% of pairs. Ten phonon energies were 37% too low, largely as they leave out the ions beyond the cell.", "light": "Missed. All 16 energies were too low, by 0.45 eV on average (17%; DD-r²SCAN's missed by 12% and HISS's by 11%) and by up to 1.3 in ZnO, though changes over 0.2 eV within a host all had the right sign. Ten widths in GaN were within 11% on average, but their order was unreliable.", "cross_sections": "Missed badly. 30 of 44 got a value. The 16 that release under three times their relaxation energy were off by a median factor of 10, and by up to 10⁵. The other 14 were off by a median factor of about 6,000, and by up to 10¹⁰ or more, nearly all too low, as were all 7 at attractive centres.", "barriers": "Missed. The cross-sections' own had a value for only 11, which missed by 0.02 eV on average, or as much as their size. Of the 16 classical barriers on the curves, 8 were under 0.1 eV, and the rest were 0.12 to 2.3 eV. So a high barrier or a small cross-section here doesn't show that the real capture is slow."}, "known_error": "A random sample, of 69 levels of 25 defects, was repeated in HSE06 in a cell about twice as large, at one k-point. In gaps over 2 eV the levels moved by 0.3% of the gap on average, the relaxation energies by 1.5% of their mean and the barriers by 5% of theirs. In narrower gaps those were 1.3%, 7% and 27%, the last mostly in a few cases. Cross-sections typically moved under twofold, but at worst by over 10⁵ (in Ge). By the later, fuller set of those repeats, about one in nine distances between the minima, and one in seven Huang–Rhys factors, moved by 10% or more. Searching 26 crossings in all coordinates changed their barriers by about 20% of their mean, and lowered 5 by over 0.1 eV. In a small cell, VASP's HSE06 repeated 172 sums of the two relaxation energies to 0.3% of their mean in the wider gaps, and to 0.5% in the narrower. In one more it ended in another electronic state, and was 55% higher. A barrier that rests on an extended curve is rough. Searching 61 defects again, with three times the random moves, found a lower state at 7 of their 183 stable charges (4%).", "definitions": "Q is the mass-weighted distance along the straight line from the higher charge's minimum (x = 0) to the lower's (x = 1). A charge's relaxation energy is its energy at the other's structure above its own minimum. Its phonon energy is from the cell's curvature along Q about that minimum, and its Huang–Rhys factor counts the phonons in its relaxation. A barrier on the curves is the least classical energy at which the two states meet, with the carrier at its band's edge. Tunnelling or a crossing off the line can make a real activation energy far lower, and a repulsive centre's field adds to it. Marcus's is (released − λ)²/4λ, for the mean relaxation energy λ, where the two are within twofold. A capture is inverted if it releases more than the final charge's relaxation energy. Light's energies are vertical ones, between the level and that band's edge. They're given where they lie in the gap and both charges keep the carrier on the defect, and don't show that it glows. A width is at half height, for a Gaussian. It takes one vibration along the line for all those in the cell, and so is narrower than they would give wherever soft and stiff ones both take part. A cross-section is for direct capture by many phonons alone, into one final structure, and is the coefficient over √(3kT/m), with the density-of-states mass. It leaves out capture through excited or hydrogen-like states, other vibrations, Auger capture and light, so a real one can be far larger. The carrier is taken to be in its band, though many oxides trap holes by themselves. A host's atom between the sites, with an empty site beside it, has sometimes just swung aside by about 1 Å, with its bonds whole. A small v is a vacancy.", "notes_with_values_in_HSE06_unless_they_name_another_method": ["In this host HSE06 traps a hole with no defect, about 0.35 eV from its band's edge. So a defect binds one only by as much as its level is deeper than that.", "Some of these results are doubtful; see the notes after them."], "band_gap_eV": {"HSE06": 5.62, "DD-r²SCAN": 6.33, "HISS": 6.49, "r²SCAN": 4.47}, "level_above_valence_band_eV": {"HSE06": 0.65, "DD-r²SCAN": 1.02, "HISS": 1.09, "r²SCAN": 0.05}, "distance_between_the_minima_u½Å": {"HSE06": 2.94, "DD-r²SCAN": 2.93, "HISS": 2.99, "r²SCAN": 2.59}, "longest_move_of_an_atom_Å": {"HSE06": 0.24, "DD-r²SCAN": 0.24, "HISS": 0.25, "r²SCAN": 0.2}, "part_of_each_relaxation_energy_from_ions_beyond_the_cell_eV": 0.29, "states": [{"charge": 1, "net_spin_μB": 1, "structure_in_HSE06": "One La lies on a 7-fold site of Hf, with 8 O at 2.20 to 3.13 Å. One La lies on a 7-fold site of Zr, with 8 O at 2.32 to 2.91 Å. Those two atoms are 3.58 Å apart. Of the host's other atoms, these have drawn together: O–O from 2.72 to 1.46 Å.", "relaxation_is_a_rough_one_from_an_extended_curve_in": "HSE06, DD-r²SCAN and r²SCAN", "relaxation_energy_eV": {"HSE06": 1.1, "DD-r²SCAN": 1.2, "HISS": 1.31, "r²SCAN": 0.73}, "phonon_energy_meV": {"HSE06": 32, "DD-r²SCAN": 33, "HISS": 34, "r²SCAN": 26}, "Huang_Rhys_factor": {"HSE06": 29.0, "DD-r²SCAN": 31.0, "HISS": 33.0, "r²SCAN": 21.0}}, {"charge": 0, "net_spin_μB": 0, "structure_in_HSE06": "One La lies on a 7-fold site of Hf, with 8 O at 2.20 to 3.15 Å. One La lies on a 7-fold site of Zr, with 8 O at 2.22 to 2.91 Å. Those two atoms are 3.55 Å apart. Of the host's other atoms, these have drawn together: O–O from 2.72 to 1.46 Å.", "relaxation_energy_eV": {"HSE06": 1.57, "DD-r²SCAN": 1.61, "HISS": 1.73, "r²SCAN": 1.2}, "phonon_energy_meV": {"HSE06": 34, "DD-r²SCAN": 35, "HISS": 36, "r²SCAN": 33}, "Huang_Rhys_factor": {"HSE06": 41.0, "DD-r²SCAN": 41.0, "HISS": 44.0, "r²SCAN": 31.0}}], "electron_capture": {"reaction": "La_Hf–La_Zr(+1) + e⁻ → La_Hf–La_Zr(0)", "centre": "attractive", "energy_released_eV": {"HSE06": 4.96, "DD-r²SCAN": 5.31, "HISS": 5.41, "r²SCAN": 4.42}, "barrier_rests_on_an_extended_curve_in": "r²SCAN", "Marcus's_barrier_eV": {"HSE06": 2.46, "DD-r²SCAN": "over 2.5", "HISS": 2.48, "r²SCAN": "over 2.5"}, "emitted_light_eV": {"HSE06": 3.39, "DD-r²SCAN": 3.7, "HISS": 3.68, "r²SCAN": 3.22}, "its_width_at_0_K_eV": {"HSE06": 0.65, "DD-r²SCAN": 0.66, "HISS": 0.68, "r²SCAN": 0.6}, "doubts_on_the_cross_section": "In HSE06 the capture releases over three times its relaxation energy, where one vibration gives far too little, and other routes usually take over. An attractive centre often captures much faster through its hydrogen-like states.", "direct_multiphonon_cross_section_at_300_K_cm²": {"HSE06": "under 1e-24", "DD-r²SCAN": "under 1e-24", "HISS": "under 1e-24", "r²SCAN": "under 1e-24"}, "in_HSE06": {"coupling_eV_per_u½Å": 0.016, "coupling_taken_at": "La_Hf–La_Zr(+1)", "Sommerfeld_factor_at_300_K": 9.2}}, "hole_capture": {"reaction": "La_Hf–La_Zr(0) + h⁺ → La_Hf–La_Zr(+1)", "centre": "neutral", "energy_released_eV": {"HSE06": 0.65, "DD-r²SCAN": 1.02, "HISS": 1.09, "r²SCAN": 0.05}, "barrier_rests_on_an_extended_curve_in": "HSE06, DD-r²SCAN and r²SCAN", "barrier_on_the_curves_eV": {"HSE06": 0.06, "DD-r²SCAN": 0.01, "HISS": 0.02}, "Marcus's_barrier_eV": {"HSE06": 0.09, "DD-r²SCAN": 0.03, "HISS": 0.03, "r²SCAN": 0.22}, "absorbed_light_that_frees_the_carrier_eV": {"HSE06": 2.23, "DD-r²SCAN": 2.63, "HISS": 2.82, "r²SCAN": 1.24}, "doubts_on_the_cross_section": "A value over 1.7e-14 cm² passes what s-wave scattering allows at 300 K, so it only shows that the capture is very fast.", "direct_multiphonon_cross_section_at_300_K_cm²": {"HSE06": 3.9e-15, "DD-r²SCAN": 2.2e-14, "HISS": 1.9e-14, "r²SCAN": 3e-17}, "its_range_among_the_hybrids_in_decades": 0.8, "in_HSE06": {"coupling_eV_per_u½Å": 0.033, "coupling_taken_at": "La_Hf–La_Zr(+1)", "Sommerfeld_factor_at_300_K": 1.0, "coefficient_at_300_K_cm³_per_s": 2.9e-08, "cross_section_cm²": {"150 K": 3.5e-15, "450 K": 4.3e-15}, "its_activation_energy_near_300_K_eV": 0.01}}, "agreement_between_methods": {"the_level_lies": {"in the gap's lower half": "HSE06, DD-r²SCAN, HISS and r²SCAN"}, "the_lower_barrier_on_the_curves_is": {"the hole's": "HSE06, DD-r²SCAN, HISS and r²SCAN"}, "the_electron's_capture_is": {"inverted": "HSE06, DD-r²SCAN, HISS and r²SCAN"}, "the_hole's_capture_is": {"not inverted": "HSE06, DD-r²SCAN, HISS and r²SCAN"}, "range_of_λ_among_the_hybrids_as_percent_of_its_mean": 13}, "atoms_in_HSE06": {"orbital_that_takes_the_carrier": "By Löwdin's projections at x = 0.5 and one k-point, which can make like atoms differ, it has 44% on O3 (mostly p), 28% on O13 (mostly p) and 6% on La2 (mostly p), and 10% on the half of the atoms that is furthest from the defect.", "bonds_and_near_distances_that_change_most_Å_from_+1_to_0": ["O3–O13 2.07 → 2.41", "O13–Hf2 2.195 → 2.074", "O3–La2 2.323 → 2.223", "Hf1–O15 2.132 → 2.219", "Zr1–O16 2.052 → 2.136", "Hf1–O3 2.100 → 2.020", "Zr1–O3 2.129 → 2.057"], "columns": "atom | place at x = 0, in Å from the defect's middle | move to x = 1, in Å | moments at x = 0 and 1, in μB | Bader charges likewise", "nearest_atoms": ["La1 | 0.05 1.27 1.26 | -0.01 0.00 0.01 | 0.00 0.00 | 2.18 2.17", "La2 | -0.05 -1.27 -1.26 | 0.01 0.04 0.01 | 0.05 0.00 | 2.21 2.20", "O1 | -0.75 3.13 0.40 | -0.01 -0.01 -0.01 | 0.00 0.00 | -1.36 -1.36", "O2 | -1.34 0.08 2.60 | 0.00 -0.01 0.00 | 0.00 0.00 | -1.36 -1.36", "O3 | 0.74 -3.28 -2.11 | 0.04 0.22 -0.08 | 0.51 0.00 | -1.03 -1.36", "O4 | 0.81 2.31 3.20 | -0.01 -0.02 0.02 | 0.00 0.00 | -1.35 -1.35", "O5 | 1.54 0.01 -0.04 | 0.02 0.03 0.01 | 0.00 0.00 | -1.38 -1.38", "O6 | -0.79 -2.20 0.78 | -0.01 0.01 0.02 | 0.00 0.00 | -1.36 -1.37", "O7 | -2.02 -2.28 -2.17 | -0.02 0.01 0.01 | 0.00 0.00 | -1.35 -1.35", "O8 | -1.61 0.09 -0.05 | -0.04 0.04 0.03 | 0.01 0.00 | -1.35 -1.36", "O9 | 1.51 -0.10 -2.72 | 0.02 0.03 0.00 | 0.00 0.00 | -1.38 -1.38", "O10 | -1.31 0.28 -2.66 | -0.01 0.02 -0.01 | 0.00 0.00 | -1.39 -1.39", "O11 | 1.47 -0.23 2.58 | 0.00 -0.01 0.00 | 0.00 0.00 | -1.37 -1.37", "O12 | -3.36 2.23 0.49 | -0.02 0.01 -0.01 | 0.00 0.00 | -1.39 -1.39", "Zr1 | 2.60 -3.87 -1.27 | -0.13 -0.03 -0.11 | 0.00 0.00 | 2.74 2.74", "Hf1 | 0.12 -3.92 -4.01 | 0.06 0.01 0.09 | 0.00 0.00 | 2.76 2.77", "O15 | -1.41 -4.84 -5.18 | 0.01 -0.01 0.02 | 0.00 0.00 | -1.39 -1.39", "O16 | 3.89 -4.86 -0.02 | -0.03 0.03 -0.03 | 0.00 0.00 | -1.38 -1.39", "Hf2 | 2.83 -6.23 -3.89 | -0.02 -0.01 0.00 | 0.02 0.00 | 2.78 2.78"]}, "curves_in_HSE06": {"columns": "x | Q in u½Å | the cell's energy in eV above its own minimum, of La_Hf–La_Zr(+1) | of La_Hf–La_Zr(0). Brackets mark a point that the curve leaves out, as one charge's electrons are changing their state there or before it, and a dash one that wasn't obtained.", "points": ["-1.41 | -4.15 | 2.610 | (7.753)", "-1.06 | -3.13 | 1.417 | 5.800", "-0.72 | -2.12 | 0.619 | 3.983", "-0.38 | -1.12 | 0.163 | 2.511", "0.00 | 0.00 | 0.000 | 1.287", "0.25 | 0.74 | 0.063 | 0.713", "0.50 | 1.47 | 0.234 | 0.313", "0.75 | 2.21 | 0.478 | 0.077", "1.00 | 2.94 | (0.675) | 0.000", "1.34 | 3.93 | (0.796) | 0.136", "2.08 | 6.13 | (1.995) | 1.399", "2.48 | 7.30 | (3.160) | 2.599"]}, "host_crystal": {"primitive_cell_Å": ["0.0000 5.0511 0.0000", "-0.0077 0.0000 5.0781", "5.2654 0.0000 -0.0080"], "supercell_matrix": [[-2, 1, -1], [1, -2, -1], [-1, -2, 1]], "nearest_image_Å": 12.5, "means_over_directions_in_r²SCAN": {"optical_permittivity": 4.88, "static_permittivity": 23.6, "mean_longitudinal_optical_phonon_meV": 83}, "masses_of_one_band_and_valley_in_HSE06": {"electron": {"density_of_states": 1.8, "harmonic_mean": 1.8}, "hole": {"density_of_states": 2.5, "harmonic_mean": 1.7}}}, "notes_on_the_results": {"notes_with_values_in_HSE06_unless_they_name_another_method": ["With no defect, this host traps two holes in HSE06 as an O–O bond, and this level is little deeper than that, if at all. "]}, "run_times": ["HSE06 relaxation and search for lower electronic states in our DFT code, 3 runs (144 atoms): 30 to 39 s each on one H100.", "HSE06 in our DFT code: both charges' relaxations, the points of both curves, and the searches for lower electronic states (144 atoms): 239 s on one H100.", "HSE06 relaxation of the perfect supercell, and band edges in the primitive cell, in our DFT code (144 atoms): 24 s on one H200.", "HSE06 electron–phonon couplings with the band edges in our DFT code (144 atoms): 164 s on one H100.", "DD-r²SCAN in our DFT code: both charges' relaxations, the points of both curves, and the searches for lower electronic states (144 atoms): 301 s on one H100.", "DD-r²SCAN relaxation of the perfect supercell, and band edges in the primitive cell, in our DFT code (144 atoms): 24 s on one H200.", "HISS in our DFT code: both charges' relaxations, the points of both curves, and the searches for lower electronic states (144 atoms): 323 s on one H100.", "HISS relaxation of the perfect supercell, and band edges in the primitive cell, in our DFT code (144 atoms): 34 s on one H200.", "r²SCAN in our DFT code: both charges' relaxations, the points of both curves, and the searches for lower electronic states (144 atoms): 942 s on 32 vCPUs (Intel Xeon 6975P-C).", "r²SCAN relaxation of the perfect supercell, and band edges in the primitive cell, in our DFT code (144 atoms): 17 s on 32 vCPUs (AMD EPYC)."]}